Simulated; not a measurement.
{"formula": "ThO2", "space_group": "Fm-3m", "property": "electronic permittivity and Born charges", "method": {"name": "HSE06 perturbation theory, with the ions held, on the structure from r²SCAN", "program": "dft", "known_error": "In our tests of HSE06 on 19 crystals without moments, the electronic permittivity was typically 2% from the measured one, and at worst 35% too low."}, "notes": ["The indices and the reflectance, at normal incidence, hold well below the gap and above the vibrations, and the polarisability is by Clausius and Mossotti's relation.", "The structure's stability wasn't tested in HSE06.", "The values leave out spin–orbit coupling.", "The remaining notes are on the crystal's structure and ground state.", "The gap in r²SCAN is typically 20 to 30% too narrow, by our tests."], "values": {"electronic_permittivity": 4.27, "refractive_index": 2.07, "principal_refractive_indices": [2.066, 2.066, 2.066], "birefringence": 0.0, "reflectance_below_the_gap": 0.121, "electronic_polarisability_Å3_per_formula_unit": 5.47, "electronic_permittivity_tensor": [[4.27, 0, 0], [0, 4.27, 0], [0, 0, 4.27]], "born_charges_e": [{"site": "Th", "mean": 5.38}, {"site": "O", "mean": -2.69}]}, "measured": ["The measured refractive index is 2.105, for light of 589 nm (quoted by Peterson and Curtis, ORNL-4603, 1970).", "An index that is measured with visible or near-infrared light lies above its long-wavelength limit, and the more so the nearer the light is to the gap.", "Measured: electronic permittivity 4.7 (295 K, infrared ellipsometry).", "Measured: electronic permittivity 4.3 (square of refractive index above lattice frequencies).", "Measured: refractive index 2.2 (thorianite, fluorite type, at 589 nm, natural mineral, index varies).", "Measured: refractive index 2.1113 (at 589 nm).", "Measured: refractive index 2.07 (single crystal, at 589.3 nm)."], "structure": {"cell": {"a": 5.602}, "sites": [["Th", "4a", 0, 0, 0], ["O", "8c", 0.25, 0.25, 0.25]], "relaxed_in": "r²SCAN", "starting_structure": "a measured one from the Crystallography Open Database"}, "ground_state": {"method": "r²SCAN", "program": "dft", "energy_above_hull_meV_per_atom": 0, "magnetic_order": "none"}, "run_times": {"this_property": ["HSE06 single point (3 atoms, 4×4×4 k-mesh): 4 s on 16 vCPUs (AMD EPYC).", "HSE06 DFPT permittivity and Born charges with their ground state (3 atoms, 4×4×4 k-mesh, further k-points of its own for the field's response): 12 s on 16 vCPUs (AMD EPYC).", "Together these used 4.3 vCPU-minutes."]}}